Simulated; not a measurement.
{"formula": "Ni3VTe4", "space_group": "P-43m", "property": "magnetic ordering temperature, exchange couplings and magnons", "method": {"name": "r²SCAN linear response, with a classical Monte Carlo", "program": "The DFT code and UppASD 6.0.2"}, "notes": ["The spins are turned slightly, with all the electrons free to relax, and the energy is mapped on E = −Σ J e·e over pairs of unit vectors, so a positive J favours parallel spins.", "The Curie–Weiss temperature is much rougher than an ordering temperature, and can have the wrong sign where couplings compete.", "A coupling's neighbours are the number of such pairs that an atom of its first site has, on average.", "The values leave out spin–orbit coupling.", "The remaining notes are on the crystal's structure and ground state.", "r²SCAN can give a metal moments that are too large, or that the real one lacks, and can choose the wrong order."], "caution": "Some of these results are doubtful; see the notes after them.", "values": {"curie_temperature_K": 211, "mean_field_temperature_K": 292, "curie_weiss_temperature_K": 292, "model_keeps_the_order": true, "magnon_bandwidth_meV": 104, "mean_spins_with_what_they_induce_μB": {"V": 2.42}, "chief_couplings": [{"pair": "V–V", "distance_Å": 5.71, "neighbours": 6, "J_meV": 10.4}, {"pair": "V–V", "distance_Å": 8.08, "neighbours": 12, "J_meV": 1.2}, {"pair": "V–V", "distance_Å": 9.89, "neighbours": 8, "J_meV": 0.27}, {"pair": "V–V", "distance_Å": 11.42, "neighbours": 6, "J_meV": 0.48}]}, "structure": {"cell": {"a": 5.711}, "sites": [["Ni", "3c", 0, 0.5, 0.5], ["V", "1b", 0.5, 0.5, 0.5], ["Te", "4e", 0.2415, 0.2415, 0.2415]], "relaxed_in": "r²SCAN", "starting_structure": "a calculated one, made by putting other elements into a structure from the Materials Project or the Crystallography Open Database and relaxing it with the learned potential PET-OMat"}, "ground_state": {"method": "r²SCAN", "program": "dft", "energy_above_hull_meV_per_atom": 57, "magnetic_order": "ferromagnetic"}, "notes_on_the_results": {"notes": ["In this calculation it is a metal. The moment on Ni (0.40 μB) counts as induced, and not as a spin. Induced moments are by Hirshfeld's partitioning.", "All of one atom's couplings add up to: V +75.5 meV. The model fades them out between 12 and 24 Å, and each sum is of the faded ones, though the chief couplings are given whole.", "In the model this order is stable against every small turn, so no spiral, canting or other order lies lower.", "The magnons are from linear spin-wave theory without anisotropy, and the stiffness D of ħω = Dq² is 253 meV Å². That is an exchange stiffness A of 1.3 pJ/m. But the long waves depend too much on distant couplings for that to be given as a value. The higher magnons would be broadened by the electrons' spin flips.", "The response is on a k-mesh of 500 points, with a smearing of 0.1 eV.", "A metal's distant couplings converge slowly. In our test on 142 metals of up to 16 atoms, by the force theorem, a k-mesh 1.5 times as fine, with the couplings faded out by 36 Å, changed the mean-field temperature by a median 1%. It changed those stiffnesses and magnon speeds that we would give as values by a median 3%, and one in ten by over 14%, and it reversed the order's stability against small turns in 9 of the metals."]}, "run_times": {"this_property": ["r²SCAN single point (8 atoms, 5×5×5 k-mesh, spin-polarised, light settings): 8 s on 4 vCPUs (AMD EPYC).", "r²SCAN single point with exchange couplings (8 atoms, 500 k-points, spin-polarised): 12 min on 8 vCPUs (Intel Xeon).", "UppASD, classical Heisenberg Monte Carlo temperature scan with the model's ground state and spin waves (1 spin and 152 couplings per cell, supercells of some thousands of spins): 3.1 min on 2 vCPUs (AMD EPYC).", "Together these used 1.7 vCPU-hours."]}}